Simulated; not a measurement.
{"formula": "BN", "space_group": "F-43m", "property": "the optical frequencies, with the atoms that move in each", "method": {"name": "lattice dynamics at Γ, starting from the crystal as relaxed in rev-vdW-DF2", "program": "VASP 6.6.1", "run_in": "rev-vdW-DF2", "as_run": ["VASP calculated the vibrations at Γ from displacements in rev-vdW-DF2, for the relaxed crystal."], "in_general": "The harmonic frequencies at the zone centre of the primitive cell are calculated in the ground state's own method and magnetic order, for a metal or an insulator. They leave out the longitudinal shift, anharmonicity and the rest of the zone, so they can't show that a crystal is stable. Against 15 or more crystals' measurements, r²SCAN's and HSE06's highest frequency was typically 2 or 3% off, more if soft. Our DFT code gives the force constants, or VASP the forces on displaced atoms, from which our own scripts take them. The scripts impose the crystal's symmetry and the acoustic sum rule, and find the modes."}, "notes": ["VASP calculated the vibrations at Γ from displacements in rev-vdW-DF2, for the relaxed crystal."], "values": {"lowest_optical_vibration_at_Γ_in_cm⁻¹": 1032, "highest_vibration_at_Γ_without_the_longitudinal_shift_in_cm⁻¹": 1032}, "structure": {"cell": {"a": 3.619}, "sites": [["B", "4a", 0, 0, 0], ["N", "4c", 0.25, 0.25, 0.25]], "relaxed_in": "rev-vdW-DF2", "starting_structure": "a measured one from the Crystallography Open Database"}, "notes_on_the_results": {"notes": ["Optical vibrations at Γ in cm⁻¹: 1032 (×3). Its kinetic energy is 56% B and 44% N. In a polar crystal these are the transverse frequencies.", "Each element's frequency in cm⁻¹, if one of its atoms moved in every primitive cell, all in step, with the other atoms held, as a root mean square over sites and directions: B 775 and N 681. That leaves out the forces between an atom and its own copies, the nearest 2.6 Å away, so an atom that moved alone could be far faster. The root mean square of all the frequencies at Γ, with the three acoustic ones as zero, is 729 cm⁻¹."]}, "run_times": {"this_calculation": ["VASP, rev-vdW-DF2 forces in one displaced cell for Γ phonons, 2 runs (2 atoms, 9×9×9 k-mesh): 13 s each on 16 vCPUs."]}}